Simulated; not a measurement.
{"film": "amorphous InGaZnO₄", "defect": "one H in an oxygen vacancy", "series": "Single H atoms in oxygen vacancies in amorphous InGaZnO₄, from site to site", "method": "Plane-wave PAW DFT in our DFT code, at the one k-point (¼, ¼, ¼) and at the film's own fixed lattice. r²SCAN found the structures, with the middle of a smooth cutoff at 330 eV in the searches and then at 540 eV. HSE06, DD-PBE0 and HISS are single points at those structures, at 510 eV. DD-PBE0 has 1/ε∞ = 0.276 of exact exchange, by the film's calculated ε∞, and HISS is a double range-separated hybrid. An even number of electrons was relaxed without spin, and then tested for a lower magnetic state in r²SCAN, but in the hybrids only at saddles with a narrow gap. \"HSE06, relaxed\" is no single point, but has each structure converged again in HSE06. At each charge DFT relaxed starting structures about the site, and for a full shell that stayed there a learned potential proposed more. The lowest form at the site was taken, which needn't be the lowest in the cell. Where hops were searched, it then settled, step by step, into any lower minimum that it reaches with its electrons kept, either over less than 0.2 eV or, if that minimum is no hop away, by a way no higher than its lowest hop. Values are for the settled form unless they say otherwise. Only forms with the H on metal were searched, and a hydroxyl beside trapped electrons may lie lower. Further electrons count as the defect's if a metal within 4.2 Å of the H has a good share of them, so their trap may be a new bond beside it. Some starts at −1 moved metals or an O by 1 to 3 Å to make room for one, and how fast such a form arises is unknown. The learned potential followed up only the first round of those starts, and only where that gave a new or lower form. A formation energy has the Fermi level at the conduction edge, counts O from ½O₂ and H from ½H₂ at rest, and has Kumagai and Oba's correction for a charge's images. A level (q/q′) is the Fermi level at which those charges tie. Levels are counted from the same method's conduction edge in the perfect cell, with its atoms at rest, so a negative one is in the gap and a positive one in the band. That edge is at Γ, from a 2×2×2 mesh. Electrons that spread over more than a quarter of the atoms are the band's, and give no value. Atoms' shares and charges, lengths and harmonic wavenumbers are r²SCAN's. A free energy adds the ideal gas and three modes for each atom that comes or goes, and no other change in the film's vibrations or edges. To see whether the glass itself had relaxed, each full shell's form was undone, with any missing O put back in the best of up to 25 holes. A form one hop away wasn't, and may include such a gain. It's the end of one of the lowest few hops, and others may end lower. In, Ga and Zn count as bonded to O within 2.65, 2.35 and 2.5 Å, and to H within 2.45, 2.2 and 2.25. A bond to O is broken or made if it passes that by 0.15 Å on both sides. Coordinates are in Å from the O, the vacant site, the H or the middle of two H.", "film's_making": "The film is modelled by 8 cubic, periodic and stoichiometric cells of 168 atoms, with no surface and no hydrogen of their own. A learned potential cooled each from a melt, at 10 K/ps from 1,900 to 700 K, at no pressure. r²SCAN relaxed the cells to zero pressure, though a cube keeps a shear stress of about 1 GPa, and aged them: it put a vacancy (neutral, and +2) or a proton at each O, or a hydride beside each metal atom, relaxed, undid that and relaxed again, and kept any form that was over 0.04 eV lower with no O–O or metal–metal bond. A wider search can still find lower ones. A sputtered or ALD film isn't made so, and its structure may differ.", "known_errors": "At 34 sites r²SCAN's search was repeated with twice the effort and another seed. Of their 60 forms, 49 kept their energy within 0.05 eV. Seven came out lower, by up to 0.4 eV (about 30% of r²SCAN's gap), and four higher, by up to 0.75. Forms in five compositions were relaxed again in cells eight times as large, in r²SCAN at the lower cutoff and with no new search. Some bare vacancies then gave their electrons to the band, and fell by 0.4 to 1.5 eV (30% of r²SCAN's gap or more), so the small cell can hold forms that a film wouldn't. They were all three neutral ones whose filled level lay within 0.3 eV of the conduction edge, three of 13 from there to 0.7, and seven of nine at +1 within 0.6, but none of 13 deeper forms. With electrons kept at the defect, 39 levels moved by 0.05 eV (root mean square; 4% of that gap), and 81 formation energies by 0.06, but 20 others, in which more than five atoms move over 0.5 Å, by 0.18 (15%). At the same structures, 16 r²SCAN levels differed in VASP by 0.04 eV, and 40 formation energies by 0.07 (root mean squares; 3 and 5% of the gap). From each method's conduction edge, 29 levels lay on average 0.57 eV higher in r²SCAN than in the RPA with G₀W₀'s edge, and 0.40 higher in HSE06 (19 and 14% of G₀W₀'s gap). DD-PBE0's and HISS's differed from the RPA's by 2 and 5% of it (root mean squares), though their gaps are 17% wider. Those tests were made before starts that rearrange the film were added at −1. With about twice the starts, that form's energy then stayed within 0.05 eV at 11 of 16 sites, fell at two, by up to 0.7 eV (about half of r²SCAN's gap), and rose at three, by up to 0.5. In cells eight times as large, 20 forms with two electrons trapped beside one H were relaxed again too. Five of the nine whose filled level lay over r²SCAN's conduction edge or within 0.3 eV of it gave them to the band, but none of 11 deeper ones. With their electrons kept, their levels moved by 0.05 eV (root mean square; 3% of r²SCAN's gap). ", "lab_check": "We found no measured thermodynamic level or formation energy of this defect in an amorphous film, so those and their trends with composition are unchecked. In crystalline ZnO, r²SCAN makes H on an O site a shallow donor, as is observed. Five of hydrogen's harmonic wavenumbers in crystalline ZnO and In₂O₃ were 5.3% from measured ones in r²SCAN (root mean square, with the stretches' anharmonicity taken out), which just misses our bar of 5%. This defect's two were 8% low and 5% high. HSE06's gap of amorphous InGaZnO₄ is 21% under measured ones, and DD-PBE0's and HISS's are 8 to 9% over.", "cell": {"atoms": "In24 Ga24 Zn24 O96", "side_Å": 12.75, "film's_density_g/cm³": 5.84}, "site": "cell 6, site 132 (GaZn3), an O that was chosen at random, apart from its cell's others", "that_O_in_the_perfect_film": {"its_metals_(and_how_many_O_each_has)": "Ga at 1.92 Å (5 O), Zn at 1.94 Å (4 O), Zn at 1.99 Å (4 O), Zn at 2.06 Å (4 O)", "Bader_charge_e": -1.29, "electron's_potential_energy_over_the_mean_at_O_eV": -0.54, "atoms_within_3.5_Å_xyz": "O 0.00 0.00 0.00; Ga -0.41 1.58 1.00; Zn -1.68 -0.97 -0.12; Zn 0.06 0.57 -1.90; Zn 1.36 -1.39 0.68; O -2.27 1.79 0.29; O 1.56 1.39 2.06; O -1.12 0.88 2.57; O 0.69 -1.56 2.51; O -0.12 -1.01 -2.93; O 0.31 3.11 0.18; O 1.42 -2.77 -0.78; O -1.51 1.74 -2.28; O 1.27 2.06 -2.22; O -1.52 -2.72 -1.07; O 3.23 -0.60 0.71; In -1.42 -1.24 2.89"}, "cell's_gap_eV": {"r²SCAN": 1.39, "HSE06": 2.47, "DD-PBE0": 3.43, "HISS": 3.43, "HSE06, relaxed": 2.52}, "calculated_static_permittivity_in_the_correction": 13.1, "charges": [{"charge": "+1", "starting_structures": "28", "hydrogen_is": "H on metal", "hydrogen": [{"nearest_O_Å": 2.918, "its_metals": "Zn at 1.65 Å (3 O), Zn at 1.71 Å (3 O)", "Bader_charge_e": -0.4}], "from_the_chosen_site_Å": 0.26, "film's_change": {"furthest_move": "Ga by 1.26 Å", "move_over_0.5_Å": "1 Ga, 1 O and 1 Zn", "bonds_made": "1 Ga–O and 1 Zn–O"}, "atoms_within_3.5_Å_xyz": "H 0.00 0.00 0.00; Zn -1.39 -0.90 -0.07; Zn 0.20 0.61 -1.59; Zn 1.89 -1.78 1.02; O 0.13 -0.90 -2.77; O -1.00 1.08 2.62; Ga -1.05 2.47 1.36; O -2.44 1.76 0.37; O -1.31 1.77 -2.14; O -1.24 -2.68 -0.98; O 0.91 -1.51 2.64; O 1.45 2.08 -2.03; O 1.92 1.37 2.23; O -3.00 -0.49 -1.19; O -2.51 -1.58 1.41; O 0.24 3.28 0.38; O 1.69 -2.79 -0.68; In -1.17 -1.11 2.94; Ga -2.92 1.35 -1.34", "H's_wavenumbers_cm⁻¹": [1361, 1192, 589], "formation_energy_eV": {"r²SCAN": 3.36, "HSE06": 3.4, "DD-PBE0": 3.82, "HISS": 3.99, "HSE06, relaxed": 3.41}, "of_which_the_images'_correction_in_r²SCAN_eV": 0.09, "a_lower_form_one_hop_away": {"hop": "from H on metal to a hydroxyl", "barrier_in_r²SCAN_eV": 1.59, "formation_energy_eV": {"r²SCAN": 3.27, "HSE06": 3.28, "DD-PBE0": 3.73, "HISS": 4.09, "HSE06, relaxed": 3.28}}, "to_add_for_a_free_energy_eV": {"for its O, against 0.2 bar of O₂": {"100 °C": -0.4}, "for its H, against 0.05 bar of H₂": {"100 °C": 0.31}, "note": "Those two gases can't be in equilibrium together. In H₂, water sets a far lower potential for O, which wasn't calculated."}}, {"charge": "0", "starting_structures": "6, of which 5 gave electrons to the conduction band", "hydrogen_is": "H on metal", "hydrogen": [{"nearest_O_Å": 2.629, "its_metals": "Zn at 1.69 Å (3 O), Zn at 1.77 Å (3 O)", "Bader_charge_e": -0.42}], "trapped_electrons": {"of_the_highest_filled_level": "Zn with 3 O has 20% (and gains 0.35 e), Ga with 3 O has 11% (and gains 0.30 e), Zn with 3 O has 8% (and gains 0.22 e)", "closest_of_those_metals": "Zn–Zn at 2.70 Å, against 2.93 in the perfect film"}, "from_the_chosen_site_Å": 1.11, "film's_change": {"furthest_move": "Ga by 0.40 Å"}, "trapped_electrons'_Kohn–Sham_level_eV": {"r²SCAN": 0.0, "HSE06": -0.58, "DD-PBE0": -1.45, "HISS": -1.19, "HSE06, relaxed": -0.54}, "formation_energy_eV": {"r²SCAN": 5.32, "HSE06": 5.29, "DD-PBE0": 5.35, "HISS": 5.72, "HSE06, relaxed": 5.27}}, {"charge": "−1", "starting_structures": "67, of which 37 gave electrons to the conduction band, 4 went to another place or bonding and 1 trapped their charge elsewhere in the film", "hydrogen_is": "H on metal", "hydrogen": [{"nearest_O_Å": 2.467, "its_metals": "Zn at 1.78 Å (3 O), Zn at 1.80 Å (3 O), Zn at 2.01 Å (4 O)", "Bader_charge_e": -0.5}], "trapped_electrons": {"of_the_highest_filled_level": "Zn with 3 O has 14% (and gains 0.47 e), Ga with 3 O has 11% (and gains 0.52 e), Zn with 3 O has 10% (and gains 0.32 e)", "closest_of_those_metals": "Zn–Zn at 2.51 Å, against 2.93 in the perfect film"}, "from_the_chosen_site_Å": 1.82, "film's_change": {"furthest_move": "Ga by 0.45 Å"}, "atoms_within_3.5_Å_xyz": "H 0.00 0.00 0.00; Zn -1.55 0.63 -0.61; Zn -0.11 -1.13 1.39; Zn 1.18 1.01 -1.27; O 1.82 -0.46 1.60; O -0.40 2.29 -1.28; O -0.13 -2.65 0.05; O 1.88 -0.75 -1.74; O -1.71 -0.74 -2.00; In 0.05 -1.80 -2.06; O 1.82 2.14 0.22; Ga 1.65 1.40 1.91; In 3.13 -0.89 -0.01; O 0.12 1.48 2.92; Zn -3.19 -0.68 0.76; Ga -2.39 1.70 1.64", "H's_wavenumbers_cm⁻¹": [1295, 976, 705], "trapped_electrons'_Kohn–Sham_level_eV": {"r²SCAN": -0.33, "HSE06": -1.02, "DD-PBE0": -1.9, "HISS": -1.65, "HSE06, relaxed": -1.0}, "formation_energy_eV": {"r²SCAN": 5.41, "HSE06": 5.13, "DD-PBE0": 4.79, "HISS": 5.25, "HSE06, relaxed": 5.06}, "of_which_the_images'_correction_in_r²SCAN_eV": 0.1, "to_add_for_a_free_energy_eV": {"for its O, against 0.2 bar of O₂": {"100 °C": -0.4}, "for its H, against 0.05 bar of H₂": {"100 °C": 0.3}, "note": "Those two gases can't be in equilibrium together. In H₂, water sets a far lower potential for O, which wasn't calculated."}}], "level_(+1/−1)_from_the_conduction_edge_eV": {"r²SCAN": 1.03, "HSE06": 0.86, "DD-PBE0": 0.48, "HISS": 0.63, "HSE06, relaxed": 0.82}, "that_level_with_the_lower_forms_one_hop_away_eV": {"r²SCAN": 1.07, "HSE06": 0.92, "DD-PBE0": 0.53, "HISS": 0.58, "HSE06, relaxed": 0.89}, "stable_charge_at_the_conduction_edge,_before_any_hop": {"r²SCAN": "+1", "HSE06": "+1", "DD-PBE0": "+1", "HISS": "+1", "HSE06, relaxed": "+1"}, "those_methods_agree_on_it": true, "formation_energy_of_this_site's_vacancy_with_no_H,_before_any_settling_elsewhere,_by_charge_eV": {"+2": {"r²SCAN": 4.28, "HSE06": 4.5, "DD-PBE0": 5.34, "HISS": 5.56, "HSE06, relaxed": 4.53}, "0": {"r²SCAN": 4.16, "HSE06": 3.99, "DD-PBE0": 4.04, "HISS": 4.41, "HSE06, relaxed": 3.97}}, "energy_of_filling_it_from_H₂,_for_each_H,_with_electrons_at_the_conduction_edge_eV": {"from charge 0 to +1": {"r²SCAN": -0.81, "HSE06": -0.58, "DD-PBE0": -0.22, "HISS": -0.41, "HSE06, relaxed": -0.55}, "from charge +2 to +1": {"r²SCAN": -0.93, "HSE06": -1.09, "DD-PBE0": -1.52, "HISS": -1.56, "HSE06, relaxed": -1.11}}, "notes": ["At charge 0, in r²SCAN, HSE06 and relaxed HSE06, the highest filled level lies over the conduction edge or within 0.6 eV of it, so in a larger cell the band may take its electrons.", "At charge −1, a start in which the vacancy or its H went to another place or bonding lay 0.4 eV lower in the search."], "note_on_the_runs": "A run of rough relaxations has up to four, with the time of all and the steps of the longest.", "run_times": ["rough r²SCAN relaxations of a search, in our DFT code, 13 runs (168 atoms): 79 to 347 s each on 8 vCPUs (AMD EPYC).", "relaxations with a learned potential, and not DFT, 2 runs (168 atoms): 5 to 6 s each on one shared H100.", "rough r²SCAN relaxations of a search, in our DFT code, 23 runs (168 atoms): 53 to 1,893 s each on 4 vCPUs (AMD EPYC, Intel Xeon).", "r²SCAN relaxation and single point, in our DFT code, 3 runs (168 atoms): 193 to 1,059 s each on 8 vCPUs (AMD EPYC, Intel Xeon).", "single points in HSE06, DD-PBE0, HISS, with the search for lower states, in our DFT code, 2 runs (168 atoms): 38 to 39 s each on one H200.", "HSE06 relaxation and single point, in our DFT code, 2 runs (168 atoms): 20 s each on one H200.", "r²SCAN force constants by finite differences, in our DFT code, 3 runs (168 atoms): 193 to 395 s each on 8 vCPUs (AMD EPYC, Intel Xeon).", "single points in HSE06, DD-PBE0, HISS, with the search for lower states, in our DFT code, 2 runs (168 atoms): 46 to 163 s each on one H100.", "HSE06 relaxation and single point, in our DFT code, 2 runs (168 atoms): 37 to 61 s each on one H100.", "the molecule O₂ in each method, in our DFT code (2 atoms): 231 s on 8 vCPUs (AMD EPYC).", "the molecule H₂ in each method, in our DFT code (2 atoms): 114 s on 8 vCPUs (AMD EPYC).", "r²SCAN relaxation and single point, in our DFT code (168 atoms): 17 s on one H100.", "single points in r²SCAN, HSE06, DD-PBE0, HISS, with the search for lower states, in our DFT code (168 atoms): 146 s on one H100.", "single points in HSE06, with the search for lower states, in our DFT code (168 atoms): 40 s on one H100."]}